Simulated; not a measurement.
{"formula": "Ca2CoVO6", "space_group": "P2_1/m", "property": "orbital make-up of the electronic states", "method": {"name": "r²SCAN+U (U = 2.3 eV on Co and 1 eV on V), with Löwdin's projections of the states", "program": "our DFT code", "known_error": "In our tests on eleven compounds of Cr to Ni, VASP's U, which acts on other orbitals than our DFT code's, gave the d states 1 to 9 points more of the valence edge, in one made the lowest empty state another band's, and moved the d states' centre up by up to 0.4 eV and the anion's p down by up to 0.6 in the five where those were compared, while another choice of orbitals often changes a share by 10 to 60% of itself."}, "notes": ["Our DFT code projects the states on free atoms' orbitals, made orthogonal by Löwdin's method, and our own script averages over energy, so counts and shares are approximate.", "A shell's centre is the mean energy of the middle 80% of its filled states, over all its element's atoms, and its marks are the means around their 10% and 90% points. Its count includes its share of the bonds, so a formally empty shell has one too.", "What a shell has below the lowest energy that is counted, as in the 2s bands of N, O and F, is left out, so its count can be short.", "Energies are from the valence-band top, and states are counted down to −12 eV. A shell may have gaps between its marks, so its centre is a mean and needn't be a level. Weight in a distant band can pull a mark far out, and the centre too.", "The U lowers the filled states of the shell that it acts on and raises the empty ones, so these figures depend on its size.", "The shares of the highest filled and the lowest empty state are means over any states that are degenerate with them. Those within 0.3 eV can differ, since a flatter band nearby can outweigh that state.", "The rest of the states lies in shells that aren't named, such as most elements' outer s, or in no orbital, as between the atoms. Most metals' empty p shells aren't projected on, so their neighbours' counts and shares take in part of that weight.", "The empty d shell of Ca is projected on for the shares, and not for the counts.", "The d shell of Ca is wide enough to take in part of the neighbours' states, so its weight in the filled states can be too high.", "The remaining notes are on the crystal's structure and ground state.", "In our tests on oxides, the gap in r²SCAN with a U missed measured ones by 0.5 eV on average, and was about as often too wide as too narrow.", "r²SCAN+U can choose the wrong magnetic order, or give one to a crystal that really has none."], "caution": "The crystal's structure or ground state is in some doubt; see the notes after the results.", "values": {"filled_shells": {"Co 3d": {"electrons_per_atom": 6.8, "centre_eV": -4.79, "lower_mark_eV": -6.7, "upper_mark_eV": -1.2}, "V 3d": {"electrons_per_atom": 2.8, "centre_eV": -3.94, "lower_mark_eV": -5.3, "upper_mark_eV": -1.8}, "O 2p": {"electrons_per_atom": 5.1, "centre_eV": -2.53, "lower_mark_eV": -5.0, "upper_mark_eV": -0.7}}, "shares_within_0.3_eV_of_the_valence_band_top_percent": {"O 2p": 78, "Co 3d": 17, "V 3d": 2, "Ca 3d": 1, "the rest": 3}, "shares_within_0.3_eV_of_the_conduction_band_bottom_percent": {"Co 3d": 60, "V 3d": 21, "O 2p": 16, "Ca 3d": 1, "the rest": 1}, "shares_of_the_highest_filled_state_percent": {"O 2p": 79, "Co 3d": 15, "Ca 3d": 1, "V 3d": 1, "the rest": 3}, "shares_of_the_lowest_empty_state_percent": {"Co 3d": 42, "V 3d": 39, "O 2p": 16, "Ca 3d": 2, "the rest": 1}}, "structure": {"cell": {"a": 5.341, "b": 7.397, "c": 5.45, "beta": 90.12}, "sites": [["Ca", "2e", 0.0107, 0.25, 0.4508], ["Ca", "2e", 0.4915, 0.25, 0.955], ["Co", "2a", 0, 0, 0], ["V", "2d", 0.5, 0, 0.5], ["O", "2e", 0.5793, 0.25, 0.5199], ["O", "2e", 0.9288, 0.25, 0.0133], ["O", "4f", 0.2223, 0.0391, 0.6972], ["O", "4f", 0.3047, 0.0414, 0.2227]], "relaxed_in": "r²SCAN+U (U = 2.3 eV on Co and 1 eV on V)", "starting_structure": "a calculated one from the Open Quantum Materials Database"}, "ground_state": {"method": "r²SCAN+U", "program": "our DFT code", "energy_above_hull_meV_per_atom": 88, "magnetic_order": "antiferromagnetic", "kind_of_order_is_decided_in_this_method": false}, "notes_on_the_results": {"notes": ["The remaining notes are on the crystal's structure and ground state.", "The electrons with a U may settle in several states, and this is the lowest that a search found in this cell."]}, "run_times": {"this_property": ["Our DFT code, r²SCAN+U single point with density of states, 2 runs (40 atoms, 60 k-points, 480-point k-mesh for the density of states, spin-polarised): 2.7 to 3.0 min each on 16 vCPUs (AMD EPYC).", "Of these, the runs added for the analysis of the shells (methods run: r²SCAN+U) used 43 vCPU-minutes.", "Of these, the runs added for the analysis of the band edges (methods run: r²SCAN+U) used 47 vCPU-minutes.", "A calculation may also rest on runs that weren't added for it."]}}